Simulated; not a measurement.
{"formula": "HfP2Se6", "space_group": "Fdd2", "property": "electric field gradients and quadrupole couplings", "method": {"name": "r²SCAN+rVV10", "program": "dft", "known_error": "In our tests on 74 crystals, 83 quadrupole couplings of various elements lay typically 10% from the measured ones, and within 25% four times in five, though small ones can be far off."}, "notes": ["The gradients are for atoms at rest. Vzz is the tensor's principal value of largest size. A coupling is the size of eQVzz/h, for the isotope's tabulated quadrupole moment Q (Stone, IAEA, INDC(NDS)-0833, 2021). A site's number counts its element's sites in the structure's order.", "Spin–orbit coupling is left out, which can move the gradients at and beside Hf. In our tests it moved some heavy elements' by next to nothing, and Bi's in Bi₂Se₃ by over half.", "The remaining notes are on the crystal's structure and ground state.", "The gap in r²SCAN+rVV10 is typically 20 to 30% too narrow, by our tests."], "values": {"sites": {"Hf": {"Vzz_1e21_V_per_m2": -7.46, "asymmetry": 0.31, "Vzz_axis": "at 50° to its shortest bond (to Se)", "isotope": "177Hf", "quadrupole_coupling_size_MHz": 608, "highest_NQR_line_MHz": 129}, "P": {"Vzz_1e21_V_per_m2": 0.53, "asymmetry": 0.09}, "Se1": {"Vzz_1e21_V_per_m2": 43.8, "asymmetry": 0.19}, "Se2": {"Vzz_1e21_V_per_m2": 44.1, "asymmetry": 0.24}, "Se3": {"Vzz_1e21_V_per_m2": 44.4, "asymmetry": 0.15}}}, "structure": {"cell": {"a": 7.989, "b": 11.564, "c": 22.62}, "sites": [["Hf", "8a", 0, 0, 0], ["P", "16b", 0.1089, 0.0601, 0.1619], ["Se", "16b", 0.0023, 0.2337, 0.1708], ["Se", "16b", 0.0117, 0.23, 0.989], ["Se", "16b", 0.0061, 0.2707, 0.3298]], "relaxed_in": "r²SCAN+rVV10", "starting_structure": "a guess, made by putting other elements into another crystal's structure, and relaxing or resizing it with learned potentials"}, "ground_state": {"method": "r²SCAN+rVV10", "program": "dft", "energy_above_hull_meV_per_atom": 0, "magnetic_order": "none"}, "run_times": {"this_property": ["r²SCAN+rVV10 single point with electric field gradients (18 atoms, 96 k-points): 28 s on 16 vCPUs (AMD EPYC)."]}}